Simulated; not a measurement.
{"formula": "C6H10N2Na2O10S2Zn", "space_group": "P2_1/c", "property": "effective masses", "method": {"name": "r²SCAN+rVV10 without spin–orbit coupling or phonons, as the bare bands' conductivity masses, averaged over each edge's carriers at 300 K", "program": "The DFT code and BoltzTraP2 26.3.1", "known_error": "We have no test on bands as narrow as its holes', whose masses depend strongly on the functional, and whose real carriers often hop as small polarons, while in our tests the electrons' masses of 12 semiconductors were 8% off HSE06's."}, "notes": ["A carrier's mass is the harmonic mean over directions.", "The distance to the next band is the least at one k-point, among the states within 0.1 eV of the edge.", "A density-of-states mass gives the effective density of states at 300 K, and can lie under the conductivity mass where a band isn't parabolic.", "Values are capped at 50 mₑ. A heavier mass is only rough, and the interpolation's noise can make it far too light.", "The remaining notes are on the crystal's structure and ground state.", "The gap in r²SCAN+rVV10 is typically 20 to 30% too narrow, by our tests."], "structure": {"cell": {"a": 13.081, "b": 6.123, "c": 8.432, "beta": 98.59}, "sites": [["Na", "4e", 0.466, 0.1207, 0.3062], ["Zn", "2a", 0, 0, 0], ["C", "4e", 0.0643, 0.6054, 0.2037], ["C", "4e", 0.1638, 0.5098, 0.2996], ["C", "4e", 0.2377, 0.6999, 0.3465], ["O", "4e", 0.0183, 0.0951, 0.2368], ["O", "4e", 0.0745, 0.6919, 0.0725], ["O", "4e", 0.3583, 0.5078, 0.5795], ["O", "4e", 0.3962, 0.0385, 0.8059], ["O", "4e", 0.4299, 0.6911, 0.9421], ["N", "4e", 0.1416, 0.1127, 0.9402], ["H", "4e", 0.1212, 0.2319, 0.4048], ["H", "4e", 0.2051, 0.1161, 0.0258], ["H", "4e", 0.198, 0.0955, 0.7165], ["H", "4e", 0.2098, 0.6983, 0.9376], ["H", "4e", 0.2456, 0.7027, 0.7408], ["S", "4e", 0.3645, 0.6123, 0.425]], "relaxed_in": "r²SCAN+rVV10", "starting_structure": "a measured one from the Crystallography Open Database"}, "values": {"electron_mass_mₑ": 1.5, "electron_masses_by_direction_mₑ": {"at 4° from the normal to the bc plane": 0.95, "along b": 1.9, "at 4° from c": 2.1}, "electron_density_of_states_mass_mₑ": 1.4, "effective_density_of_conduction_states_at_300_K_per_cm3": 4.2e+19, "conduction_bottom_at": "Γ", "distance_to_the_next_conduction_band_eV": 0.11, "hole_mass_mₑ": 11, "hole_masses_by_direction_mₑ": {"along c": 6.5, "along b": 7.7, "normal to the bc plane": "over 50"}, "hole_density_of_states_mass_mₑ": 6.7, "effective_density_of_valence_states_at_300_K_per_cm3": 4.3e+20, "valence_top_at": "Γ", "distance_to_the_next_valence_band_eV": 0.0}, "ground_state": {"method": "r²SCAN+rVV10", "program": "dft", "energy_above_hull_meV_per_atom": 138, "magnetic_order": "none"}, "notes_on_the_results": {"notes": ["Holes, whose edge lies at Γ: 6.54 mₑ along c, 7.70 along b and 920 normal to the bc plane, with a harmonic mean of 10.6. Their density-of-states mass, with all bands and valleys, is 6.68 mₑ. At the edge's own wavevector, the next band lies 0.14 eV lower. Among the states within 0.1 eV of the edge, that vertical distance falls to zero."]}, "run_times": {"this_property": ["r²SCAN+rVV10 single point with band energies, 5 runs (66 atoms, 18 k-points): from 19 s (bands at 28 k-points) to 1.7 min (bands at 320 k-points) on 16 vCPUs (AMD EPYC), summing to 5.5 min.", "BoltzTraP2, band interpolation and Boltzmann transport (66 atoms, 8 bands, 298 irreducible k-points): 3 s on 4 vCPUs (AMD EPYC).", "Together these used 89 vCPU-minutes."]}}